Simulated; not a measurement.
{"formula": "BaGaPO", "space_group": "P3m1", "property": "spontaneous polarisation and its reversal", "method": {"name": "r²SCAN, with a search for a non-polar structure from which the Berry phase could be followed, at 0 K", "program": "The DFT code, with our own scripts for that search", "known_error": "In our tests on eight crystals a second program repeated the reference's energy within about 4 meV per atom, but those references all had sound paths to their crystals, and lay less than 200 meV per atom above them."}, "notes": ["The reference was relaxed with its symmetry held, and is given with its own axes, origin and order of sites.", "References were sought only in the crystal's primitive cell. An antipolar order that needs a larger cell wasn't tried, and could lie far lower, even below the crystal.", "The remaining notes are on the crystal's structure and ground state.", "The gap in r²SCAN is typically 20 to 30% too narrow, by our tests."], "caution": "Some of these results are doubtful; see the notes after them.", "values": {"spontaneous_polarisation_μC_per_cm2": null, "switching_barrier_upper_bound_meV_per_atom": null, "polar_well_depth_upper_bound_meV_per_atom": null, "ideal_switching_field_upper_bound_MV_per_cm": null, "reference_energy_above_the_crystal_meV_per_atom": 382, "reference_structure": {"space_group": "P-6m2", "cell": {"a": 4.302, "c": 4.867}, "sites": [["Ba", "1a", 0, 0, 0], ["Ga", "1d", "1/3", "2/3", 0.5], ["P", "1f", "2/3", "1/3", 0.5], ["O", "1c", "1/3", "2/3", 0]]}}, "structure": {"cell": {"a": 4.032, "c": 6.189}, "sites": [["Ba", "1a", 0, 0, 0], ["Ga", "1b", "1/3", "2/3", 0.4628], ["P", "1c", "2/3", "1/3", 0.5901], ["O", "1b", "1/3", "2/3", 0.1622]], "relaxed_in": "r²SCAN", "starting_structure": "a calculated one from the Open Quantum Materials Database"}, "ground_state": {"method": "r²SCAN", "program": "dft", "energy_above_hull_meV_per_atom": 71, "magnetic_order": "none"}, "notes_on_the_results": {"notes": ["No polarisation or barrier is given. The reference is a non-polar structure halfway to the reversed crystal, but it has no gap, or one under 0.15 eV, in r²SCAN (whose gaps are usually too narrow). Each atom is taken straight to a nearby place of its kind in the reversed copy, so routes on which a group turns far, and most on which layers slide, aren't tried.", "The reference lies so high that it says little of how firmly the crystal is polar, and no depth is given for the polar well.", "The search went on to far references, which take a large shear, or a shift of over 1.2 Å for some atom or 0.56 Å as a root mean square, but any that DFT was given couldn't be relaxed, or changed too far as it relaxed."]}, "run_times": {"this_property": ["r²SCAN relaxation, 5 runs (4 atoms): from 8 s (144 k-points, 9 steps) to 18 s (432 k-points, 7 steps) on 4 vCPUs (AMD EPYC), summing to 59 s.", "r²SCAN relaxation, 2 runs (4 atoms): 7 s (3,584 k-points, 4 steps) and 20 s (2,420 k-points, 8 steps) on 16 vCPUs (AMD EPYC).", "Together these used 11 vCPU-minutes."]}}